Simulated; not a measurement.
{"formula": "TiS", "space_group": "P-6m2", "property": "electric field gradients and quadrupole couplings", "method": {"name": "r²SCAN", "program": "dft", "known_error": "In our tests on 74 crystals, 83 quadrupole couplings of various elements lay typically 10% from the measured ones, and within 25% four times in five, though small ones can be far off."}, "notes": ["The gradients are for atoms at rest. Vzz is the tensor's principal value of largest size. A coupling is the size of eQVzz/h, for the isotope's tabulated quadrupole moment Q (Stone, IAEA, INDC(NDS)-0833, 2021)."], "caution": "Some of these results are doubtful; see the notes after them.", "values": {"sites": {"Ti": {"Vzz_1e21_V_per_m2": 0.42, "asymmetry": 0.0, "Vzz_axis": "along c", "isotope": "49Ti", "quadrupole_coupling_size_MHz": 2.54, "highest_NQR_line_MHz": 0.543}, "S": {"Vzz_1e21_V_per_m2": 0.67, "asymmetry": 0.0, "isotope": "33S", "quadrupole_coupling_size_MHz": 1.12, "highest_NQR_line_MHz": 0.559}}}, "structure": {"cell": {"a": 3.266, "c": 3.212}, "sites": [["Ti", "1a", 0, 0, 0], ["S", "1d", "1/3", "2/3", 0.5]], "relaxed_in": "r²SCAN", "starting_structure": "a calculated one from the Materials Project"}, "ground_state": {"method": "r²SCAN", "program": "dft", "energy_above_hull_meV_per_atom": 0, "magnetic_order": "none"}, "notes_on_the_results": {"notes": ["At S, a coarser mesh of k-points may change the gradient by up to a quarter, or by 0.04 × 10²¹ V/m² where it is small."]}, "run_times": {"this_property": ["r²SCAN single point with electric field gradients, 2 runs (2 atoms): 9 s (25×25×25 k-mesh) and 40 s (40,460 k-points) on 4 vCPUs."]}}